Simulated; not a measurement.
{"title": "2 As (top layer) → As₂(g) + a dimer vacancy, at the two atoms of one dimer (bare As and bare As) on Ge(001)-2×1, with its top layer of As", "sort": "desorption of a group V dimer", "process": "epitaxy on Ge from the vapour, or its doping, pretreatment or contamination", "equation": "2 As (top layer) → As₂(g) + a dimer vacancy", "surface": "Ge(001)-2×1, with its top layer of As: rows of dimers, eight to a cell. It is clean. The site is the two atoms of one dimer (As and As), which are bare.", "series": [{"series": "desorption of a group V dimer, as the crystal changes (reaction: 2 As (top layer) → As₂(g) + a dimer vacancy; face: (001)-2×1; cover of the other sites: none; top layers: one whole layer of the element that leaves; at the two atoms of one dimer (bare As and bare As))", "what_changes": "the crystal", "here": "Ge"}, {"series": "desorption of a group V dimer, as the reaction changes (crystal: Ge; face: (001)-2×1; cover of the other sites: none; site: the two atoms of one dimer; top layers: one whole layer of the element that leaves)", "what_changes": "the reaction", "here": "2 As (top layer) → As₂(g) + a dimer vacancy, at the two atoms of one dimer (bare As and bare As)"}, {"series": "desorption of a group V dimer, as the top layers change (reaction: 2 As (top layer) → As₂(g) + a dimer vacancy; crystal: Ge; face: (001)-2×1; cover of the other sites: none; at the two atoms of one dimer (bare As and bare As))", "what_changes": "the top layers", "here": "one whole layer of the element that leaves"}], "method": {"slab": "The slab has 7 atomic layers, and was built at the bulk's r²SCAN+rVV10 lattice constants. Its lowest two layers are held, as is the underside's ending of H. The top's reconstruction and cover were chosen, and weren't tested against others. For this record DFT relaxed all but the 64 held atoms of the slab's 144 (Ge₉₆As₁₆H₃₂), in a periodic cell of 16.00 by 16.00 Å at 90° (2.56 nm²) that is 25 Å high.", "dft": "Plane-wave PAW DFT in our DFT code, with a cutoff of 510 eV (around which the plane waves fade out), the single k-point (0.25, 0.25), Gaussian smearing of 0.02 eV and a dipole correction. Each gas is one molecule in a box, at the same cutoff. Structures were converged on r²SCAN+rVV10's own forces, to 0.03 eV/Å unless a doubt says otherwise, by our optimiser, in which a learned potential only chooses the next point. Each energy is then a single point with a search for lower electronic states, magnetic ones included. The values in HSE06-D3(BJ), rev-vdW-DF2 and RPBE are such single points on r²SCAN+rVV10's structures, and not those methods' own minima or saddles. RPBE has no dispersion term, so can put a state that dispersion binds, as it does a large adsorbed molecule, far too high.", "search": "Paths were searched with the potential PET-MAD (PET-MAD-S 1.6, learned from r²SCAN without spin), with D3(BJ) added. From 1 choice of reacting atoms it relaxed 80 poses with the bonds half made, tried to climb from 1 of them to saddles, and drove the bonds from 10 other starts, and found 4 paths, repeats included. One of the lowest paths was then tried in DFT. A lower path, or another reaction altogether, may exist.", "zero_point_terms": "They are harmonic, from the vibrations of 16 atoms at and around the reacting bonds, with all the others held. Each is for r²SCAN+rVV10's own states, and needn't suit a method whose value is between others."}, "known_errors": ["This sort of step hasn't been checked against measurements. Where 17 of our saddles' energies from the gas were set against experiments, mostly for small molecules on silicon and metals, r²SCAN+rVV10 was off by 0.38 eV on average (70% of their mean size), and too low in 16. On the same structures the error was 0.30 eV (55%) in rev-vdW-DF2, 0.28 eV (51%) in RPBE.", "In 94 random steps of this kind, a second search with two to four times the tries found a path more than 0.1 eV lower, or one with no barrier, in 6, where barriers averaged 1.0 eV. Six slower ones hadn't ended, and neither search can find a mechanism that wasn't among its routes.", "On our structures, mostly of non-metals, VASP's single points repeated 133 of r²SCAN+rVV10's barriers to 0.008 eV on average (1% of their mean size), and 159 reaction energies to 0.012 eV (1%). A finer k-mesh moved such values by under 0.01 eV on average (under 1%), and by 0.17 eV at most.", "Energies are electronic ones, extrapolated to no smearing, with no zero-point, thermal or entropy terms and no spin–orbit coupling. They hold for this slab and coverage, and the slab's size wasn't varied for this case."], "doubts": ["The two atoms are the first to leave a perfect layer, and leave a vacancy in it. So these values needn't be those that are measured as a whole layer desorbs.", "Some of these results are doubtful; see the notes after them."], "reacting_bonds": {"site_and_mechanism": "the two atoms leave together", "bonds_to_break": ["As11–Ge23", "As11–Ge27", "As12–Ge28", "As12–Ge24"]}, "outcome": "No saddle was found. The atoms were dragged into the product's bonding, and fell out of it when they were let go. So as far as it was followed, the step needs only the rise to the products apart. The rest of the way to the gas wasn't calculated.", "values": [{"quantity": "rise with no saddle", "definition": "The energy of the products apart less that of the surface before the step. r²SCAN+rVV10 found no saddle on the way. The other methods didn't test for one.", "eV": {"r²SCAN+rVV10": 5.35, "HSE06-D3(BJ)": 5.69, "rev-vdW-DF2": 4.61, "RPBE": 3.93}, "agreement": "The slab's 3 methods with dispersion span 1.08 eV, or 20% of r²SCAN+rVV10's value.", "zero_point_term_to_add_eV": {"r²SCAN+rVV10": -0.06}}, {"quantity": "reaction energy", "definition": "The energy of the products apart less that of the surface before the step. It's negative where the step releases energy. The surface after is the lowest of 3 relaxed forms.", "eV": {"r²SCAN+rVV10": 5.35, "HSE06-D3(BJ)": 5.69, "rev-vdW-DF2": 4.61, "RPBE": 3.93}, "agreement": "The slab's 3 methods with dispersion agree on the sign, and span 1.08 eV, or 20% of r²SCAN+rVV10's value. RPBE, without dispersion, has the same sign as r²SCAN+rVV10.", "zero_point_term_to_add_eV": {"r²SCAN+rVV10": -0.06}}], "states": {"about": "All of these are r²SCAN+rVV10's, unless a key names another method. An atom's number is its place in the cell, and a bonded neighbour is any atom within about 1.3 times the sum of the covalent radii, which at a saddle can be a mere contact. Energies count from the surface before the step, with any arriving gas far away. Bader's charges are left out where their basins were doubtful, and on a slab with covalent bonds between like atoms, where their signs can mislead. Löwdin's are on another scale, and are too positive by the electrons that their orbitals miss, as their mean shows. A slab's gap and edges are those of the whole thin slab at its k-points, surface states and underside included, so they aren't the material's own. Those points omit Γ, so they can overstate even the slab's gap, and serve only to compare states. Where a molecule has no bound empty level, its LUMO is a state of its box. The dipole is the whole cell's, and is positive where its positive end is on top.", "in_order": [{"state": "the surface before the step", "is": "a minimum", "energy_eV": 0.0, "lengths_Å": {"As11–Ge23": 2.53, "As11–Ge27": 2.53, "As12–Ge28": 2.53, "As12–Ge24": 2.53}, "bonded_neighbours_Å": {"As11": "Ge23 2.53, Ge27 2.53, As12 2.53", "As12": "Ge24 2.53, Ge28 2.53, As11 2.53", "Ge23": "Ge39 2.41, Ge38 2.51, As7 2.53, As11 2.53", "Ge24": "Ge39 2.41, Ge40 2.51, As12 2.53, As8 2.53", "Ge27": "Ge43 2.41, Ge42 2.51, As11 2.53, As15 2.53", "Ge28": "Ge43 2.41, Ge44 2.51, As12 2.53, As16 2.53"}, "loewdin_charges_e": {"As11": -0.02, "As12": -0.02, "Ge23": 0.1, "Ge24": 0.1, "Ge27": 0.1, "Ge28": 0.1, "mean of all atoms": 0.03}, "gap_eV": {"r²SCAN+rVV10": 1.49, "HSE06-D3(BJ)": 1.87}, "band_edges_from_the_vacuum_eV": {"r²SCAN+rVV10": {"highest_filled": -5.68, "lowest_empty": -4.19}, "HSE06-D3(BJ)": {"highest_filled": -5.84, "lowest_empty": -3.97}}, "dipole_e_Å": -0.82}, {"state": "the path's start", "is": "a minimum", "energy_eV": 0.0, "lengths_Å": {"As11–Ge23": 2.53, "As11–Ge27": 2.53, "As12–Ge28": 2.53, "As12–Ge24": 2.53}}, {"state": "the path's end", "is": "no minimum, but the point to which the atoms were dragged", "energy_eV": 5.01, "lengths_Å": {"As11–Ge23": 4.01, "As11–Ge27": 4.04, "As12–Ge28": 4.02, "As12–Ge24": 4.05}}, {"state": "the surface after the step", "is": "a minimum", "bonded_neighbours_Å": {"Ge23": "Ge39 2.48, Ge38 2.54, As7 2.58", "Ge24": "Ge39 2.41, Ge40 2.48, As8 2.41", "Ge27": "As15 2.41, Ge43 2.41, Ge42 2.48", "Ge28": "Ge43 2.48, Ge44 2.54, As16 2.58"}, "loewdin_charges_e": {"Ge23": -0.08, "Ge24": 0.21, "Ge27": 0.21, "Ge28": -0.08, "mean of all atoms": 0.03}, "gap_eV": {"r²SCAN+rVV10": 0.78, "HSE06-D3(BJ)": 1.1}, "band_edges_from_the_vacuum_eV": {"r²SCAN+rVV10": {"highest_filled": -5.43, "lowest_empty": -4.65}, "HSE06-D3(BJ)": {"highest_filled": -5.57, "lowest_empty": -4.47}}, "dipole_e_Å": -0.75}, {"state": "the leaving gas", "is": "a molecule of As₂", "bonded_neighbours_Å": {"As11": "As12 2.09", "As12": "As11 2.09"}, "loewdin_charges_e": {"As11": 0.06, "As12": 0.06, "mean of all atoms": 0.06}, "homo_lumo_gap_eV": {"r²SCAN+rVV10": 3.47, "HSE06-D3(BJ)": 4.04}}]}, "structures": {"about": "Positions in Å of the reacting groups and the atoms that hold them, with the vacuum along +z. The slab is periodic in its plane, so two bonded atoms may be printed a cell apart. The minima and saddles are r²SCAN+rVV10's.", "the path's start": "As7 8.74 4.00 15.50; As8 11.27 4.00 15.50; As11 8.74 8.00 15.50; As12 11.27 8.00 15.50; As15 8.74 12.00 15.50; As16 11.27 12.00 15.50; Ge23 8.20 6.00 14.05; Ge24 11.81 6.00 14.05; Ge27 8.20 10.00 14.05; Ge28 11.81 10.00 14.05; Ge38 6.00 6.00 12.83; Ge39 10.00 6.00 12.45; Ge40 14.00 6.00 12.83; Ge42 6.00 10.00 12.83; Ge43 10.00 10.00 12.45; Ge44 14.00 10.00 12.83", "the surface after the step": "As7 8.73 3.94 15.49; As8 11.26 3.91 15.43; As15 8.74 12.09 15.43; As16 11.27 12.06 15.50; Ge23 8.09 6.21 14.43; Ge24 11.84 5.53 13.75; Ge27 8.16 10.46 13.75; Ge28 11.91 9.80 14.43; Ge38 6.09 5.94 12.89; Ge39 9.78 6.08 12.62; Ge40 14.07 6.00 12.78; Ge42 5.93 10.01 12.78; Ge43 10.22 9.92 12.62; Ge44 13.91 10.06 12.89"}, "notes_on_the_results": {"doubts": ["The program warned of the electronic state or energy of the path's end (changed order)."]}, "run_times": ["relaxations with the learned potential PET-MAD and D3(BJ) (144 atoms): 44 s on 8 vCPUs (AMD EPYC).", "r²SCAN+rVV10 relaxation in our DFT code, with the learned potential PET-MAD choosing the steps, 5 runs (142 to 144 atoms): 100 to 1,111 s each on 16 vCPUs (AMD EPYC, Intel Xeon).", "r²SCAN+rVV10 single point in our DFT code, with a search for lower electronic states, 8 runs (142 to 144 atoms): 193 to 1,284 s each on 16 vCPUs (AMD EPYC, Intel Xeon).", "search for the step's paths with the learned potential PET-MAD and D3(BJ) (144 atoms): 2,245 s on 16 vCPUs (AMD EPYC).", "r²SCAN+rVV10 search for saddles and their ends in our DFT code, with the learned potential PET-MAD choosing the steps (144 atoms): 5,979 s on 16 vCPUs (AMD EPYC).", "r²SCAN+rVV10 relaxation of a molecule in our DFT code, with the learned potential PET-MAD choosing the steps (2 atoms): 24 s on 8 vCPUs (AMD EPYC).", "r²SCAN+rVV10 single point of a molecule in our DFT code, with a search for lower electronic states (2 atoms): 31 s on 8 vCPUs (AMD EPYC).", "rev-vdW-DF2 single point of a molecule in our DFT code, with a search for lower electronic states (2 atoms): 14 s on 8 vCPUs (AMD EPYC).", "RPBE single point of a molecule in our DFT code, with a search for lower electronic states (2 atoms): 12 s on 8 vCPUs (AMD EPYC).", "HSE06-D3(BJ) single point of a molecule in our DFT code, with a search for lower electronic states (2 atoms): 19 s on 8 vCPUs (AMD EPYC).", "rev-vdW-DF2 single point in our DFT code, with a search for lower electronic states, 2 runs (142 to 144 atoms): 184 to 217 s each on 16 vCPUs (AMD EPYC).", "RPBE single point in our DFT code, with a search for lower electronic states, 2 runs (142 to 144 atoms): 153 to 185 s each on 16 vCPUs (AMD EPYC).", "HSE06-D3(BJ) single point in our DFT code, with a search for lower electronic states, 2 runs (142 to 144 atoms): 37 s each on one H100.", "r²SCAN+rVV10 force constants by finite differences in our DFT code, 2 runs (142 to 144 atoms): 2,640 to 2,723 s each on 16 vCPUs (AMD EPYC).", "r²SCAN+rVV10 force constants by finite differences in our DFT code (2 atoms): 34 s on 8 vCPUs (AMD EPYC)."]}